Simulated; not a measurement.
{"formula": "Sr2Ir", "space_group": "Fm-3m", "property": "orbital make-up of the electronic states", "method": {"name": "r²SCAN, with Löwdin's projections of the states", "program": "our DFT code", "known_error": "In our tests on 61 crystals, our DFT code and VASP agreed within 0.05 eV on a centre and 1 point on a share nine times in ten, but another choice of orbitals often changes a share by 10 to 60% of itself, and typically moves a centre by 0.1 eV, or by 0.3 for an early metal's d and 0.7 for a metal's p."}, "notes": ["Our DFT code projects the states on free atoms' orbitals, made orthogonal by Löwdin's method, and our own script averages over energy, so counts and shares are approximate.", "A shell's centre is the mean energy of the middle 80% of its filled states, over all its element's atoms, and its marks are the means around their 10% and 90% points. Its count includes its share of the bonds, so a formally empty shell has one too.", "Energies are from the Fermi level, and states are counted down to −12 eV. A shell may have gaps between its marks, so its centre is a mean and needn't be a level. Weight in a distant band can pull a mark far out, and the centre too.", "Densities of states are of both spins, and are converged to about 5%, except beside narrow peaks and in dips. Those at the Fermi level are averaged over about 0.1 eV, so beside a steep edge they take in its tail.", "The rest of the states lies in shells that aren't named, such as most elements' outer s, or in no orbital, as between the atoms. Most metals' empty p shells aren't projected on, so their neighbours' counts and shares take in part of that weight.", "The empty d shell of Sr is projected on for the shares, and not for the counts.", "The d shell of Sr is wide enough to take in part of the neighbours' states, so its weight at the Fermi level can be too high.", "These states are calculated without spin–orbit coupling, which would split Ir 5d."], "values": {"filled_shells": {"Ir 5d": {"electrons_per_atom": 9.0, "centre_eV": -1.42, "lower_mark_eV": -1.7, "upper_mark_eV": -1.2}}, "states_at_the_fermi_level_per_eV_per_atom": 1.02, "mean_states_per_eV_per_atom_in_ranges_from_the_fermi_level": {"−1.5 to 0 eV": 1.6, "−0.3 to 0 eV": 0.85, "0 to 0.3 eV": 0.78, "0 to 1.5 eV": 0.54}, "shares_at_the_fermi_level_percent": {"Sr 4d": 52, "Ir 5d": 17, "the rest": 31}, "states_at_the_fermi_level_per_eV_per_atom_of_its_element": {"Sr 4d": 0.8, "Ir 5d": 0.51}}, "structure": {"cell": {"a": 7.212}, "sites": [["Sr", "8c", 0.25, 0.25, 0.25], ["Ir", "4a", 0, 0, 0]], "relaxed_in": "r²SCAN", "starting_structure": "a calculated one from the Materials Project"}, "ground_state": {"method": "r²SCAN", "program": "our DFT code", "energy_above_hull_meV_per_atom": 156, "magnetic_order": "none"}, "notes_on_the_results": {"notes": ["Within 1.5 eV of the Fermi level the density of states, per eV and atom and averaged over about 0.1 eV, is highest (6.66) at −1.30 eV. It stays above half of that from −1.73 to −1.18 eV. Unaveraged, it is under 0.002, as in a gap or a very light band, from about −1.02 to −0.72 eV."]}, "run_times": {"this_property": ["Our DFT code, r²SCAN single point with density of states, 2 runs (3 atoms, 9×9×9 k-mesh, 16×16×16 k-mesh for the density of states): 10 to 11 s each on 4 vCPUs (AMD EPYC).", "Of these, the runs added for the analysis of the shells (methods run: r²SCAN) used 40 vCPU-seconds.", "Of these, the runs added for the analysis of the Fermi level (methods run: r²SCAN) used 44 vCPU-seconds.", "A calculation may also rest on runs that weren't added for it."]}}